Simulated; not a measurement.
{"formula": "Sr5Ca3Mn6Fe2O24", "space_group": "Pm", "property": "relaxed structure and formation energy", "method": {"name": "r²SCAN+U (U = 1.7 eV on Mn and 2.5 eV on Fe)", "program": "dft", "known_error": "On oxides and halides with a U in our tests, it missed measured formation enthalpies by 0.03 eV per atom and volumes by 1% on average. Its competing phases and elements may have used any of our builds. Put on one zero, their energies agreed within 0.13 meV per atom in nine of ten, but about one magnetic run in fifty ended in another state."}, "notes": ["A learned potential took the relaxation's first steps, and DFT finished it. No distortion of lower symmetry was looked for, except any that an order of spins or orbitals brings, so the crystal may be unstable against one.", "The hull is built from a list of measured and predicted phases of these elements, in the same method. Most of those were relaxed by a learned potential and then loosely by DFT, which in a few left the potential's cell as it was.", "The energies of the metals with a U, and of O₂, F₂ and Cl₂, each have a shift that is fitted to measured formation enthalpies.", "The states at the Fermi level are averaged over about 0.1 eV.", "A label such as Sr1 counts that element's sites, in the structure's order.", "The formation energy is relative to fcc Sr (ferromagnetic in r²SCAN, unlike the real metal; the moments lower that metal by about 8 meV per Sr atom), fcc Ca, Mn's fitted energy, Fe's fitted energy and O₂'s fitted energy.", "r²SCAN+U can choose the wrong magnetic order, or give one to a crystal that really has none."], "caution": "Some of these results are doubtful; see the notes after them.", "structure": {"cell": {"a": 7.617, "b": 7.556, "c": 7.575, "beta": 90.06}, "sites": [["Sr", "1a", 0, 0, 0], ["Sr", "1a", 0.0073, 0, 0.5006], ["Sr", "1a", 0.5025, 0, 0.5005], ["Sr", "1b", -0.0026, 0.5, 0.4997], ["Sr", "1b", 0.9861, 0.5, 0.9993], ["Ca", "1a", 0.4952, 0, 1.0005], ["Ca", "1b", 0.4996, 0.5, 0.5], ["Ca", "1b", 0.4842, 0.5, 0.999], ["Mn", "2c", 0.2499, 0.2517, 0.249], ["Mn", "2c", 0.2503, 0.2519, 0.7506], ["Mn", "2c", 0.7435, 0.2512, 0.7507], ["Fe", "2c", 0.7437, 0.251, 0.2496], ["O", "1a", 0.2609, 0, 0.2714], ["O", "1a", 0.2653, 0, 0.7288], ["O", "1a", 0.7218, 0, 0.784], ["O", "1a", 0.7279, 0, 0.219], ["O", "1b", 0.2395, 0.5, 0.2159], ["O", "1b", 0.2346, 0.5, 0.7835], ["O", "1b", 0.758, 0.5, 0.7183], ["O", "1b", 0.7529, 0.5, 0.278], ["O", "2c", -0.0032, 0.2373, 0.7634], ["O", "2c", 0.2391, 0.2767, 0.5004], ["O", "2c", 0.2714, 0.223, -0.0004], ["O", "2c", 0.4959, 0.2746, 0.7325], ["O", "2c", 0.4952, 0.2689, 0.2676], ["O", "2c", 0.7232, 0.2812, -0.0019], ["O", "2c", 0.7586, 0.2228, 0.5018], ["O", "2c", 0.998, 0.242, 0.2372]], "relaxed_in": "r²SCAN+U (U = 1.7 eV on Mn and 2.5 eV on Fe)", "before_relaxation": {"source": "a calculated one from the Materials Project", "space_group": "Pm", "cell": {"a": 7.575, "b": 7.567, "c": 7.577, "beta": 90}, "sites": [["Sr", "1a", 0, 0, 0], ["Sr", "1a", 0.0001, 0, 0.5016], ["Sr", "1a", 0.4985, 0, 0.5015], ["Sr", "1b", 0, 0.5, 0.5016], ["Sr", "1b", 1, 0.5, 1], ["Ca", "1a", 0.4968, 0, 0.9986], ["Ca", "1b", 0.4968, 0.5, 0.503], ["Ca", "1b", 0.4971, 0.5, 0.9983], ["Mn", "2c", 0.2515, 0.2509, 0.2495], ["Mn", "2c", 0.2514, 0.2509, 0.7513], ["Mn", "2c", 0.7462, 0.2508, 0.7515], ["Fe", "2c", 0.7462, 0.2509, 0.2498], ["O", "1a", 0.2546, 0, 0.2479], ["O", "1a", 0.2548, 0, 0.7544], ["O", "1a", 0.745, 0, 0.7544], ["O", "1a", 0.7458, 0, 0.2485], ["O", "1b", 0.2571, 0.5, 0.25], ["O", "1b", 0.2569, 0.5, 0.7521], ["O", "1b", 0.7433, 0.5, 0.7518], ["O", "1b", 0.7443, 0.5, 0.2501], ["O", "2c", 0.0002, 0.2507, 0.7517], ["O", "2c", 0.2548, 0.2534, 0.5012], ["O", "2c", 0.2572, 0.251, 0.0009], ["O", "2c", 0.4997, 0.2529, 0.7542], ["O", "2c", 0.5007, 0.2524, 0.2488], ["O", "2c", 0.7438, 0.251, 0.0018], ["O", "2c", 0.7454, 0.2528, 0.5004], ["O", "2c", 0.9993, 0.2508, 0.2502]]}}, "values": {"formation_energy_eV_per_atom": -2.433, "energy_above_hull_meV_per_atom": 41, "band_gap_eV": 0.0, "states_at_fermi_level_per_eV_per_atom": 0.06, "unenhanced_sommerfeld_coefficient_mJ_per_K2_per_mol_of_atoms": 0.15, "density_g_per_cm3": 5.27, "volume_Å3_per_atom": 10.9, "magnetic_order": "ferrimagnetic", "kind_of_order_is_decided_in_this_method": false, "net_moment_μB_per_formula_unit": 14.0, "dimensions_of_bonding": 3, "is_polar": true, "nearest_neighbours_Å": {"Mn–O": 1.88, "Fe–O": 1.89, "Ca–O": 2.38, "Sr–O": 2.46}, "neighbours": {"Sr1, Sr2, Sr4 and Sr5": "12 O at 2.46 to 3.06 Å [SrO₁₂ cuboctahedron]", "Sr3": "12 O at 2.50 to 2.90 Å [SrO₁₂ cuboctahedron]", "Ca1, Ca2 and Ca3": "12 O at 2.38 to 2.98 Å [CaO₁₂ cuboctahedron]", "Mn1, Mn2 and Mn3": "6 O at 1.88 to 1.94 Å [MnO₆ octahedron]", "Fe": "6 O at 1.89 to 1.94 Å [FeO₆ octahedron]", "O1, O2 and O10": "2 Mn at 1.91 to 1.92 Å (168 to 169° apart), 3 Sr at 2.50 to 2.90 Å and 1 Ca at 2.61 to 2.72 Å", "O3": "2 Mn at 1.92 Å (162° apart), 1 Ca at 2.38 Å and 3 Sr (1 at 2.68, 1 at 2.72 and 1 at 3.06 Å)", "O4": "2 Fe at 1.91 Å (164° apart), 1 Ca at 2.42 Å and 3 Sr (1 at 2.66, 1 at 2.74 and 1 at 3.01 Å)", "O5 and O7": "2 Mn at 1.89 to 1.90 Å (164° apart), 2 Ca (1 at 2.49 to 2.57 and 1 at 2.92 to 2.98 Å) and 2 Sr at 2.46 to 2.83 Å", "O6": "2 Mn at 1.89 Å (163° apart), 2 Sr at 2.50 and 2.81 Å and 2 Ca at 2.50 and 2.95 Å", "O8": "2 Fe at 1.89 Å (166° apart), 2 Sr at 2.51 and 2.76 Å and 2 Ca at 2.56 and 2.94 Å", "O9": "2 Mn at 1.93 and 1.94 Å (171° apart) and 4 Sr at 2.54 to 2.82 Å", "O11": "2 Mn at 1.90 and 1.91 Å (164° apart), 2 Ca at 2.40 and 2.65 Å and 2 Sr at 2.67 and 3.02 Å", "O12": "2 Mn at 1.88 and 1.90 Å (167° apart), 3 Ca (1 at 2.45, 1 at 2.64 and 1 at 2.90 Å) and 1 Sr at 2.72 Å", "O13": "1 Mn at 1.88 Å, 1 Fe at 1.90 Å (Mn–O–Fe 168°), 3 Ca (1 at 2.48, 1 at 2.68 and 1 at 2.87 Å) and 1 Sr at 2.69 Å", "O14": "1 Mn at 1.89 Å, 1 Fe at 1.93 Å (Mn–O–Fe 163°), 2 Ca at 2.46 and 2.74 Å and 2 Sr at 2.60 and 2.99 Å", "O15": "1 Mn at 1.90 Å, 1 Fe at 1.93 Å (Mn–O–Fe 165°), 3 Sr (1 at 2.53, 1 at 2.58 and 1 at 2.77 Å) and 1 Ca at 2.88 Å", "O16": "1 Mn at 1.92 Å, 1 Fe at 1.94 Å (Mn–O–Fe 173°) and 4 Sr at 2.56 to 2.78 Å"}, "shortest_distances_of_other_pairs_Å": {"Ca–Mn": 3.2, "Sr–Mn": 3.24, "Sr–Fe": 3.25, "Ca–Fe": 3.26, "Mn–Mn": 3.75, "Mn–Fe": 3.76, "Fe–Fe": 3.76, "Sr–Ca": 3.77, "Sr–Sr": 3.77, "Ca–Ca": 3.78}, "lowest_mixture_of_other_formulas": [{"formula": "SrMnO3", "space_group": "C222_1", "share_of_atoms": 0.375, "formation_energy_eV_per_atom": -2.551, "structure_is_from": "the Materials Project"}, {"formula": "SrFeO3", "space_group": "Pm-3m", "share_of_atoms": 0.25, "formation_energy_eV_per_atom": -2.236, "structure_is_from": "the Materials Project"}, {"formula": "Ca2Mn3O8", "space_group": "C2/m", "share_of_atoms": 0.244, "formation_energy_eV_per_atom": -2.432, "structure_is_from": "the Materials Project"}, {"formula": "Ca2MnO4", "space_group": "I4_1/acd", "share_of_atoms": 0.131, "formation_energy_eV_per_atom": -2.784, "structure_is_from": "the Materials Project"}], "energy_above_that_mixture_meV_per_atom": 41}, "notes_on_the_results": {"notes": ["Through its 12 O, each Sr shares faces with 2 to 6 Sr, 0 to 4 Ca, 6 Mn and 2 Fe, and corners with 4 to 8 Sr and 4 to 8 Ca. Through their 12 O, Ca1 and Ca2 each share faces with 4 Sr, 2 Ca, 6 Mn and 2 Fe, and corners with 8 Sr and 4 Ca. Through its 12 O, Ca3 shares faces with 2 Sr, 4 Ca, 6 Mn and 2 Fe, and corners with 12 Sr. Through their 6 O, Mn1 and Mn3 each share faces with 5 Sr and 3 Ca, and corners with 4 Mn (Mn–O–Mn 162 to 171°) and 2 Fe. Through its 6 O, Mn2 shares faces with 5 Sr and 3 Ca, and corners with 6 Mn (Mn–O–Mn 163 to 171°). Through its 6 O, Fe shares faces with 5 Sr and 3 Ca, and corners with 4 Mn and 2 Fe (Fe–O–Fe 164 to 166°).", "No other structure of this formula was found to lie lower.", "The magnetic order is undecided, since the lowest states are too close to rank with confidence.", "Occupations of the d shells' natural orbitals, out of 1 for each spin, with U = 2.5 eV on Fe and 1.7 eV on Mn: Mn1, majority 0.99 × 3, 0.53, 0.46 and minority 0.30, 0.28, 0.15 × 3; Mn2, majority 0.99 × 3, 0.47, 0.46 and minority 0.31 × 2, 0.16 × 3; Mn3, majority 0.99 × 3, 0.53, 0.47 and minority 0.29 × 2, 0.15 × 2, 0.14; Fe, majority 1.00 × 3, 0.89, 0.84 and minority 0.30 × 2, 0.17 × 2, 0.16.", "The electrons with a U may settle in several states, and this is the lowest that a search found in this cell.", "The crystal comes out as a metal with its U, which suits insulators: a U favours moments, and an order of charges or orbitals that would open a gap can be missed."]}, "run_times": {"relaxation_and_ground_state": ["The learned potential PET-OMat, first guess at the structure, which DFT may not use (40 atoms): 10 s on 4 vCPUs (Intel Xeon).", "r²SCAN+U single point, 87 runs: from 16 s (40 atoms, 16 k-points, spin-polarised, light settings) to 5.0 min (80 atoms, 100 k-points, spin-polarised) on 16 vCPUs, summing to 75 min.", "r²SCAN+U search for the lowest filling of the orbitals, 2 runs (40 atoms, 8 k-points, spin-polarised, light settings): 33 s to 3.3 min each on 4 vCPUs (AMD EPYC).", "r²SCAN+U relaxation, 4 runs (spin-polarised): from 2.6 min (40 atoms, 96 k-points, 5 steps) to 5.7 min (80 atoms, 48 k-points, 7 steps) on 16 vCPUs (AMD EPYC), summing to 16 min.", "r²SCAN+U single point with band energies, 2 runs (40 atoms, 200 k-points, spin-polarised): 2.0 min (bands at 5 k-points) and 5.8 min (bands at 134 k-points) on 16 vCPUs (AMD EPYC).", "Together these used 26 vCPU-hours."]}}